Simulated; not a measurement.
{"formula": "NbSeCl3", "space_group": "P2/c", "property": "self-trapping of a carrier as a small polaron", "of": {"carrier": "electron"}, "method": {"name": "r²SCAN+rVV10 supercell at one k-point, searched from several distortions in PBEsol, with the carrier's self-interaction avoided by taking its energy from an orbital of the distorted, neutral cell and its forces from a run with a twentieth of it, and corrected for the cell's size", "program": "VASP 6.6.1, with our DFT code for the permittivities, and pydefect 0.10.1 for the correction", "known_error": "In 34 cases in oxides and halides, of which only three were free holes, it agreed with measurement on whether a carrier traps itself."}, "notes": ["A starting distortion around a single atom was calculated for Nb, and for no other element."], "caution": "The crystal's structure or ground state is in some doubt; see the notes after the results.", "values": {"trapping_energy_eV": 0.0}, "structure": {"cell": {"a": 6.255, "b": 6.715, "c": 11.932, "beta": 98.67}, "sites": [["Nb", "4g", 0.0732, 0.145, 0.1459], ["Se", "4g", 0.1719, 0.429, 0.3016], ["Cl", "4g", 0.1563, 0.1793, 0.5446], ["Cl", "4g", 0.2508, 0.0507, 0.8046], ["Cl", "4g", 0.3612, 0.2905, 0.0673]], "relaxed_in": "r²SCAN+rVV10", "starting_structure": "a measured one from the Crystallography Open Database"}, "ground_state": {"method": "r²SCAN+rVV10", "program": "our DFT code", "energy_above_hull_meV_per_atom": 0, "magnetic_order": "none"}, "notes_on_the_results": {"notes": ["The supercell has 80 atoms, and its images lie 13.4 Å apart. In that cell, at one mean-value k-point, away from Γ, VASP relaxed two starting distortions with PBEsol, and then with r²SCAN+rVV10 the two lowest that stayed localised. In r²SCAN+rVV10, at that k-point, the undistorted cell's lowest empty orbital is 87% on Nb and 11% on Cl, counting only what lies within spheres about the atoms, which would miss much of it if it is s-like. The electron's level is the energy of the lowest empty orbital of the distorted, neutral cell.", "A localised electron is only metastable, and costs 0.02 eV more than a free one at the conduction-band bottom. So the trapping energy is given as 0, though that cost is within this method's error. Its level lies 0.16 eV below that edge, and the distortion costs 0.18 eV.", "The carrier is shared by two Nb that were already bonded, and hold 40% and 25% of its orbital. Their bond lengthens from 2.78 to 2.79 Å. The first Nb's 5 bonds to Cl, of 2.38 to 2.59 Å, change by between −0.03 and +0.06 Å, and its 2 bonds to Se, of 2.59 to 2.68 Å, hardly change. Farther out, two Se at 5.04 to 7.11 Å move most, by 0.10 to 0.13 Å inwards.", "These energies already include pydefect's correction for the cell's small size, mostly for the ions' polarisation beyond it. It lowers the electron's energy by 0.09 eV and deepens its level by 0.18 eV, but those parts depend on the supercell, and only the totals belong to the crystal. The correction uses a high-frequency permittivity of 4.0 to 5.7 by axis, and a static permittivity of 4.6 to 8.7 by axis.", "The remaining notes are on the crystal's structure and ground state.", "At its size, the gap in r²SCAN+rVV10 is typically 20 to 40% too narrow, by our tests, and can be under half the real one."]}, "run_times": {"this_property": ["Our DFT code, r²SCAN single point (20 atoms, 24 k-points): 12 s on 4 vCPUs (AMD EPYC).", "Our DFT code, r²SCAN single point (20 atoms, 90 k-points): 11 s on 16 vCPUs (AMD EPYC).", "Our DFT code, r²SCAN single point with band energies, 2 runs (20 atoms, 24 k-points): 15 s (bands at 33 k-points) and 19 s (bands at 76 k-points) on 16 vCPUs (AMD EPYC).", "Our DFT code, r²SCAN single point with band energies (20 atoms, 24 k-points, bands at 8 k-points): 16 s on 4 vCPUs (AMD EPYC).", "Our DFT code, r²SCAN DFPT Γ-point phonons, permittivity and Born charges with their ground state (20 atoms, 48 k-points, further k-points of its own for the field's response): 2.5 min on 16 vCPUs (AMD EPYC).", "pydefect, finite-size charge corrections, 4 runs: 4 s each on 4 vCPUs, summing to 16 s."]}}